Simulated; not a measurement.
{"formula": "Li2B4O7", "space_group": "I4_1cd", "property": "the elastic constants, and the bulk, shear and Young's moduli", "method": {"name": "small strains, starting from the crystal as relaxed in optB88-vdW", "program": "VASP 6.6.1", "run_in": "optB88-vdW", "as_run": ["VASP strained the relaxed crystal, in optB88-vdW."], "by_quantity": ["bulk modulus: optB88-vdW, Hill's mean"], "in_general": "The cell is strained slightly along each independent direction, its atoms are relaxed, and the elastic constants are read from the stresses, in the ground state's own method and magnetic order. The moduli are Hill's means for a dense polycrystal at 0 K. They say how a perfect crystal gives at first, and nothing of when it yields or breaks. Our DFT code, VASP or ABINIT gives the forces and stresses, and our own scripts fit the constants to them. Outside our DFT code they also relax the atoms, and they correct VASP's stress for its cutoff."}, "notes": ["VASP strained the relaxed crystal, in optB88-vdW."], "values": {"bulk_modulus_in_GPa": 42, "shear_modulus_in_GPa": 45, "Young's_modulus_in_GPa": 99}, "structure": {"cell": {"a": 9.475, "c": 10.366}, "sites": [["Li", "16b", 0.1521, 0.1673, 0], ["B", "16b", 0.0545, 0.1123, 0.736], ["B", "16b", 0.088, 0.3319, 0.6053], ["O", "8a", 0, 0, 0.1544], ["O", "16b", 0.0558, 0.3424, 0.0851], ["O", "16b", 0.0661, 0.1791, 0.3106], ["O", "16b", 0.14, 0.2182, 0.67]], "relaxed_in": "optB88-vdW", "starting_structure": "a measured one from the Crystallography Open Database"}, "notes_on_the_results": {"notes": ["Elastic constants in GPa (atoms relaxed under strains of about 1%, x along a and y in the plane of a and b): C₁₁ = 132, C₁₂ = −3.1, C₁₃ = 25.6, C₃₃ = 46.6, C₄₄ = 54.7, C₆₆ = 53.9.", "A polycrystal, by Hill's mean: bulk modulus 42.2 GPa, shear modulus 44.6 GPa, Young's modulus 99.0 GPa, Poisson's ratio 0.11."]}, "run_times": {"this_calculation": ["The learned potential PET-OMat, finite-difference Hessian to precondition DFT's relaxation, 5 runs (52 atoms): 19 to 48 s each on 4 vCPUs (AMD EPYC), summing to 3.0 min.", "VASP, optB88-vdW relaxation in a fixed cell for the elastic constants, 5 runs (52 atoms, 45 k-points): from 2.6 min (2 steps) to 15 min (4 steps) on 32 vCPUs, summing to 46 min.", "Together these used 25 vCPU-hours."]}}